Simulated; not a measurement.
{"formula": "K3Nd(PO4)2", "space_group": "P2_1/m", "property": "large polarons", "method": {"name": "r²SCAN, by Fröhlich's model and Feynman's solution of it, from the band masses, the Born charges and the vibrations at Γ", "program": "our DFT code", "known_error": "In our tests on six simple semiconductors and halides, the electrons' coupling lay within 20% of the value that follows from measurements in five (listed by Devreese, arXiv:cond-mat/0004497) and was half of it in CuCl (whose measured phonon we took from memory), and holes, edges of d or f bands and compounds of Pb, Bi or Po weren't tested; none of those tests used our PAW files with 4f in the core."}, "notes": ["With 4f held in the core, the band edges are those of the other electrons, and the real crystal may have a 4f level between them.", "Masses are in electron masses, at the polar phonons' energy from each band edge, and α is the Fröhlich coupling. The model leaves out short-range forces, which can trap a carrier whatever its α.", "Here k is in the reciprocal vectors of the cell that is given.", "The remaining notes are on the crystal's structure and ground state.", "Nd is calculated as trivalent, with its 4f electrons held in the core, so their moment and levels are left out. Its PAW file is pslibrary's, regenerated with an added f projector that was set by agreement with VASP.", "The gap in r²SCAN is usually too narrow, but the 4f levels that are left out, above all Pr's and Tb's, can really lie inside a wide gap, and make the real one narrower still."], "caution": "Some of these results are doubtful; see the notes after them.", "structure": {"cell": {"a": 7.439, "b": 5.649, "c": 9.551, "beta": 90.77}, "sites": [["K", "2e", 0.008, 0.25, 0.1898], ["K", "2e", 0.3001, 0.25, 0.9173], ["K", "2e", 0.863, 0.25, 0.5942], ["Nd", "2e", 0.5069, 0.25, 0.2926], ["P", "2e", 0.3033, 0.25, 0.5745], ["P", "2e", 0.7359, 0.25, 0.9141], ["O", "2e", 0.2166, 0.25, 0.4261], ["O", "2e", 0.509, 0.25, 0.5547], ["O", "2e", 0.6789, 0.25, 0.0693], ["O", "2e", 0.9398, 0.25, 0.9002], ["O", "4f", 0.2459, 0.0266, 0.6555], ["O", "4f", 0.3434, 0.5274, 0.159]], "relaxed_in": "r²SCAN", "starting_structure": "a calculated one from the Materials Project"}, "values": {"electron_frohlich_coupling": null, "electron_polaron_binding_meV": null, "electron_polaron_mass_m_e": null, "hole_frohlich_coupling": null, "hole_polaron_binding_meV": null, "hole_polaron_mass_m_e": null, "mean_longitudinal_polar_phonon_meV": null}, "ground_state": {"method": "r²SCAN", "program": "our DFT code", "energy_above_hull_meV_per_atom": 0, "magnetic_order_without_4f_moments": "none"}, "notes_on_the_results": {"notes": ["A vibration at Γ is imaginary, at 57i cm⁻¹, so the crystal would distort. That vibration's kinetic energy is 73% O and 14% Nd.", "ε∞ is 2.72. What follows is for the undistorted crystal, and leaves out any vibration that stays imaginary with the long wave's own field. By the others, 1/ε∞ − 1/ε₀, as a mean over directions, is 0.248. The longitudinal polar modes that screen most lie between 28 and 138 meV. One mean stands for them only roughly. Of all this, only ε∞ counts as a value.", "Electrons, at Γ: the conductivity mass is 0.90, and α uses ⟨√m⟩² = 0.94. Summed over the polar modes, α is 4.21, and with a mean phonon of 49 meV the length √(ħ/2mω) is 9.1 Å. The polaron is bound by 221 meV, and its mass is 2.8. None of these numbers for the electrons counts as a value, since the crystal would distort.", "Holes, at a point near k = (0, 0.43, 0.5): the conductivity mass is 7.7, and α uses ⟨√m⟩² = 9.5, over 2 bands. Summed over the polar modes, α is 13.47, and with a mean phonon of 50 meV the length √(ħ/2mω) is 2.8 Å. The polaron is bound by 1100 meV, and its mass is 10000. With the band's anisotropy, the coupling is taken to add to the polaron's mass as α = 16.85 would in a round band. The bands' mixing, which is left out, would make the polaron heavier. By direction and band, the masses run from about 2.6 to 49 or more, so one mass stands for them only roughly. The polaron's binding and mass are unsure, since so strongly coupled a carrier may well trap itself and hop, which a large polaron's model doesn't describe. None of these numbers for the holes counts as a value, since the crystal would distort, and since in r²SCAN another valley at the zone-boundary point k = (0.5, 0, 0), or a flat stretch of the band, lies within 0.05 eV of their edge, and the model leaves that out."]}, "run_times": {"this_property": ["Our DFT code, r²SCAN DFPT Γ-point phonons, permittivity and Born charges with their ground state (28 atoms, 24 k-points): 12 min on 16 vCPUs (AMD EPYC).", "Our DFT code, r²SCAN single point with band energies, 2 runs (28 atoms, 24 k-points): 19 s (bands at 105 k-points) and 20 s (bands at 196 k-points) on 16 vCPUs (AMD EPYC).", "Our DFT code, r²SCAN single point with band energies, 2 runs (28 atoms, 24 k-points, bands at 5 k-points): 16 to 20 s each on 4 vCPUs (AMD EPYC).", "Together these used 3.3 vCPU-hours."]}}